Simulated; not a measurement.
{"formula": "Mn4Si7", "space_group": "P-4c2", "property": "refractive index and optical absorption", "method": {"name": "r²SCAN by independent particles, moved to HSE06's gap, without excitons, local fields, phonons or spin–orbit coupling", "program": "dft", "known_error": "We have no test on magnets, and in our tests on 54 other crystals with direct gaps over 1.2 eV, it missed the refractive index measured below the gap by 3% on average."}, "notes": ["In a magnet one shift for all transitions is crude, and those within an ion's own shell, which colour many such crystals, are missing.", "The onsets share the error of HSE06's gap. In our tests on 44 magnetic insulators of 3d metals, HSE06 missed the measured gap, mostly an edge of absorption, by 0.7 eV on average, and was usually too wide.", "The remaining notes are on the crystal's structure and ground state.", "In an intermetallic compound, boride, carbide or silicide of a transition metal, the gap in r²SCAN can be too wide as well as too narrow.", "r²SCAN can choose the wrong magnetic order, or give one to a crystal that really has none."], "structure": {"cell": {"a": 5.463, "c": 17.194}, "sites": [["Mn", "2a", 0, 0, 0.25], ["Mn", "2c", 0, 0, 0], ["Mn", "4h", 0.5, 0.5, 0.1302], ["Mn", "4i", 0, 0.5, 0.0651], ["Mn", "4i", 0, 0.5, 0.3086], ["Si", "4e", 0.3339, 0.3339, 0.25], ["Si", "8j", 0.1593, 0.3219, 0.6827], ["Si", "8j", 0.1561, 0.1977, 0.3868], ["Si", "8j", 0.2281, 0.3462, 0.9604]], "relaxed_in": "r²SCAN", "starting_structure": "a measured one from the Crystallography Open Database"}, "values": {"refractive_index_at_long_wavelengths": 4.75, "electronic_permittivity": 22.6, "refractive_index_at_589_nm": 4.45, "refractive_index_at_589_nm_by_polarisation": {"across c": 3.92, "along c": 5.35}, "birefringence_at_long_wavelengths": 0.515, "birefringence_at_589_nm": 1.433, "abbe_number": null, "onset_of_direct_absorption_at_1_per_μm_eV": 1.38, "onset_above_band_gap_eV": 0.44, "onset_of_direct_absorption_at_10_per_μm_eV": 1.46, "direct_absorption_at_589_nm_per_μm": 62, "efficiency_of_an_ideal_solar_cell_0.5_μm_thick_by_direct_absorption_percent": 20.0}, "ground_state": {"method": "r²SCAN", "program": "dft", "energy_above_hull_meV_per_atom": 1, "magnetic_order": "ferrimagnetic"}, "notes_on_the_results": {"notes": ["Every transition is moved up by 0.25 eV, which makes the least direct gap 1.32 eV, as in HSE06. The band gap in HSE06 is 0.94 eV, and without a phonon or the flip of a spin nothing is absorbed between the two.", "The transition across r²SCAN's least direct gap, at Γ, is forbidden or nearly so: its Kane energy 2|p|²/m is under 0.01 eV. The first transition at that point whose mean Kane energy is 1 eV or more lies 0.63 eV higher.", "The polarisations' onsets lie close together: their spread, from where one reaches 1 per μm to where all do, is 0.01 eV.", "Up to 8 eV, the mean ε₂, smoothed, has peaks of 31 at 1.8 eV and 25 at 5.8 eV.", "Light of 589 nm lies above the direct gap, so the index there is the real part of a complex one, which we haven't tested and which can change fast with the wavelength. The mean index doesn't rise from 656 nm to 486, where it is 5.28 and 3.26, so it has no Abbe number.", "Sunlight (AM1.5G) offers 51.4 mA/cm² above the band gap of 0.94 eV, of which a film 500 nm thick on a mirror, with no reflection at its front, absorbs 33.9. With only the radiative loss of a perfect absorber with that gap, a film's efficiency would be 20.0%."]}, "run_times": {"this_property": ["HSE06 single point with band energies (44 atoms, 16 k-points, bands at 1 k-point, spin-polarised): 17 min on 32 vCPUs (AMD EPYC).", "HSE06 single point (44 atoms, 16 k-points, spin-polarised): 15 min on 16 vCPUs (Intel Xeon).", "r²SCAN single point with independent-particle optics, 2 runs (44 atoms, 100 k-points, spin-polarised): 6.7 min (1 k-point for the optics, 135 empty bands) and 65 min (197 empty bands) on 16 vCPUs.", "Together these used 32 vCPU-hours."]}}